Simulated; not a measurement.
{"formula": "Al4SnSe7", "space_group": "Pmn2_1", "property": "spin–orbit splittings at the band edges", "method": {"name": "r²SCAN with spin–orbit coupling", "program": "dft", "known_error": "In our tests on 11 semiconductors with no atom heavier than tellurium, r²SCAN's split-off energies were typically 5% under the measured ones (in Carrier and Wei, arXiv:cond-mat/0403409), while its gaps are usually too narrow, and its spin splittings have had only one test against measurement (Sakano et al., arXiv:1205.3005)."}, "notes": ["The bands, and so the gap, were made self-consistent with spin–orbit coupling, with no atom moved.", "Coordinates of k are in the reciprocal axes of the conventional cell.", "The remaining notes are on the crystal's structure and ground state.", "The crystal lies 19 meV per atom above another structure of this formula, one built by analogy with a form of Ga₄SnSe₇, in space group Pc.", "The gap in r²SCAN+rVV10 is typically 20 to 30% too narrow, by our tests."], "structure": {"cell": {"a": 15.427, "b": 6.623, "c": 6.251}, "sites": [["Al", "4b", 0.1236, 0.1591, 0], ["Al", "4b", 0.2464, 0.6798, 0.0075], ["Sn", "2a", 0, 0.4758, 0.5405], ["Se", "2a", 0, 0.3591, 0.1001], ["Se", "4b", 0.1187, 0.1688, 0.6123], ["Se", "4b", 0.1191, 0.8287, 0.1267], ["Se", "4b", 0.2452, 0.6709, 0.6176]], "relaxed_in": "r²SCAN+rVV10", "starting_structure": "a calculated one from the Alexandria database"}, "values": {"r²SCAN_gap_without_the_coupling_eV": 2.6, "r²SCAN_gap_with_the_coupling_eV": 2.53, "valence_top_at": "near k = (0, 0.33, 0)", "conduction_bottom_at": "near k = (0.09, 0.5, 0.48)", "valence_spin_splitting_meV": 31, "valence_spin_splitting_coefficient_α_eV_Å": 0.11, "conduction_spin_splitting_meV": 5}, "ground_state": {"method": "r²SCAN+rVV10", "program": "dft", "energy_above_hull_meV_per_atom": 19, "magnetic_order": "none"}, "notes_on_the_results": {"notes": ["Without the coupling, neither edge is a threefold level that lies clear of the other bands, so no split-off energy is given.", "Spins at the valence edge: the band's two branches lie 31 meV apart. The edge lies 0.158 Å⁻¹ from the zone-boundary point k = (0, 0.5, 0), where time reversal makes them meet, and 16 meV higher than the band there. Near that point they part by 2αk, with a linear coefficient α of 0.11 eV Å along [0 1 0], under 0.05 along [1 0 0], and next to nothing at right angles to both. The spins mix Rashba's pattern with Dresselhaus's. Their component along any one axis makes up at most 88% of their squared length, with each direction of k weighted by its splitting squared. Rashba's pattern makes up 83% of the spins' squared length, with the same weights.", "Spins at the conduction edge: the band's two branches lie 5.3 meV apart. The edge lies 0.044 Å⁻¹ from the zone-boundary point k = (0, 0.5, 0.5), where time reversal makes them meet, and 2.9 meV lower than the band there. At that point the level is fourfold, or nearly, so no one linear coefficient describes it."]}, "run_times": {"this_property": ["r²SCAN single point (24 atoms, 18 k-points): 43 s on 4 vCPUs (Intel Xeon).", "r²SCAN single point (24 atoms, 60 k-points): 36 s on 16 vCPUs (Intel Xeon).", "r²SCAN single point with band energies, 3 runs (24 atoms, 18 k-points): from 15 s (bands at 17 k-points) to 29 s (bands at 38 k-points) on 16 vCPUs (Intel Xeon), summing to 69 s.", "r²SCAN+SOC single point with band energies (24 atoms, 18 k-points, with a search for the band edges over many further k-points): 3.9 min on 16 vCPUs (Intel Xeon).", "Together these used 94 vCPU-minutes."]}}